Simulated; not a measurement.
{"formula": "AuRu2O3F6", "space_group": "Cm", "property": "a calculation that gave no result", "of": {"calculation": "magnetocrystalline anisotropy", "settings": {"functional": "r2SCAN", "self-consistent": false}}, "method": {"name": "magnetocrystalline anisotropy, for the crystal as relaxed in r²SCAN", "program": "dft"}, "notes": ["The remaining notes are on the crystal's structure and ground state.", "The magnetic orders were compared without spin–orbit coupling, which is strong on Ru, and can change which is lowest.", "r²SCAN can choose the wrong magnetic order, or give one to a crystal that really has none."], "caution": "The crystal's structure or ground state is in some doubt; see the notes after the results.", "structure": {"cell": {"a": 9.005, "b": 5.48, "c": 7.48, "beta": 109.15}, "sites": [["Au", "2a", 0, 0, 0], ["Ru", "2a", 0.3281, 0, 0.6588], ["Ru", "2a", 0.5997, 0, 0.4031], ["O", "2a", 0.4209, 0, 0.473], ["O", "4b", 0.1919, 0.25, 0.5664], ["F", "2a", 0.2821, 0, 0.888], ["F", "2a", 0.7653, 0, 0.303], ["F", "4b", 0.4957, 0.2395, 0.7939], ["F", "4b", 0.4966, 0.2423, 0.205]], "relaxed_in": "r²SCAN", "starting_structure": "a calculated one from the Alexandria database"}, "ground_state": {"method": "r²SCAN", "program": "dft", "energy_above_hull_meV_per_atom": 56, "magnetic_order": "ferrimagnetic"}, "notes_on_the_results": {"notes": ["The anisotropy is not settled, since second variation couldn't be solved, and self-consistent runs alone aren't made for an order of so low a symmetry. The finest k-mesh has 100 points, with a smearing of 0.05 eV.", "The remaining notes are on the crystal's structure and ground state.", "The crystal's relaxation began in space group C2/m with 12 atoms in the primitive cell, and didn't keep that symmetry.", "Without a U, the gap in r²SCAN of a compound with moments on an open d shell can be several times too narrow."]}, "run_times": {"this_calculation": ["r²SCAN single point with force-theorem magnetic anisotropy, stopped by an error (12 atoms, 100 k-points, spin-polarised): 57 s on 16 vCPUs (AMD EPYC).", "r²SCAN single point (12 atoms, 100 k-points, spin-polarised): 72 s on 4 vCPUs (AMD EPYC).", "pymatgen, Ewald sums of magnetic dipoles: 1 s on 4 vCPUs (AMD EPYC).", "Together these used 20 vCPU-minutes."]}}